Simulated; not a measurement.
{"formula": "Tl4CaCd3F12", "space_group": "Im-3m", "property": "relaxed structure and formation energy", "method": {"name": "r²SCAN", "program": "our DFT code", "known_error": "On oxides and halides in our tests, it missed measured formation enthalpies by 0.07 eV per atom and volumes by 1% on average. Its competing phases and elements may have used any of our builds. Put on one zero, their energies agreed within 0.13 meV per atom in nine of ten, but about one magnetic run in fifty ended in another state."}, "notes": ["A learned potential took the relaxation's first steps, and DFT finished it. No distortion of lower symmetry was looked for, except any that an order of spins or orbitals brings, so the crystal may be unstable against one.", "The values with spin–orbit coupling rest on a further run, with no atom moved. All the others leave it out. In our tests on six compounds, our DFT code and VASP differed by 0.01 eV per atom on average in the coupling's effect on the formation energy.", "The hull is built from a list of measured and predicted phases of these elements, in the same method. Most of those were relaxed by a learned potential and then loosely by DFT, which in a few left the potential's cell as it was.", "Without spin–orbit coupling, which lowers free atoms of Tl, Pb, Bi and Po, the cohesive energy is too high.", "A label such as F1 counts that element's sites, in the structure's order.", "The formation energy is relative to hcp Tl, fcc Ca, hcp Cd and F₂ molecules.", "Our list of phases has no other structure of this formula, so none was compared.", "Without spin–orbit coupling, the gap in r²SCAN of a halide of Tl or Pb is typically about 10% too narrow.", "With spin–orbit coupling a gap in r²SCAN is usually too narrow, so it needn't be nearer the real one than the gap without."], "caution": "Some of these results are doubtful; see the notes after them.", "values": {"formation_energy_eV_per_atom": -2.503, "energy_above_hull_meV_per_atom": 17, "cohesive_energy_eV_per_atom": 3.71, "band_gap_eV": 4.18, "density_g_per_cm3": 6.85, "volume_Å3_per_atom": 17.23, "magnetic_order": "none", "formation_energy_with_spin_orbit_eV_per_atom": -2.461, "band_gap_with_spin_orbit_eV": 4.01, "dimensions_of_bonding": 3, "is_polar": false, "nearest_neighbours_Å": {"Cd–F": 2.2, "Ca–F": 2.21, "Tl–F": 3.12}, "neighbours": {"Tl": "12 F at 3.12 Å [TlF₁₂ cuboctahedron]", "Ca": "6 F at 2.21 Å [CaF₆ octahedron]", "Cd": "6 F (2 at 2.20 and 4 at 2.21 Å) [CdF₆ octahedron]", "F1": "2 Cd at 2.21 Å (180° apart) and 4 Tl at 3.12 Å", "F2": "1 Cd at 2.20 Å, 1 Ca at 2.21 Å and 4 Tl at 3.12 Å"}, "shortest_distances_of_other_pairs_Å": {"Tl–Ca": 3.83, "Tl–Cd": 3.83}, "lowest_mixture_of_other_formulas": [{"formula": "TlCdF3", "space_group": "Pbam", "share_of_atoms": 0.75, "formation_energy_eV_per_atom": -2.26, "structure_is_from": "the Materials Project"}, {"formula": "CaF2", "space_group": "Fm-3m", "share_of_atoms": 0.15, "formation_energy_eV_per_atom": -4.245, "structure_is_from": "the Materials Project"}, {"formula": "TlF", "space_group": "Pbcm", "share_of_atoms": 0.1, "formation_energy_eV_per_atom": -1.882, "structure_is_from": "the Materials Project"}], "energy_above_that_mixture_meV_per_atom": 17}, "structure": {"cell": {"a": 8.834}, "sites": [["Tl", "8c", 0.25, 0.25, 0.25], ["Ca", "2a", 0, 0, 0], ["Cd", "6b", 0, 0.5, 0.5], ["F", "12d", 0.25, 0, 0.5], ["F", "12e", 0.2506, 0, 0]], "relaxed_in": "r²SCAN", "before_relaxation": {"source": "a calculated one from the Alexandria database", "space_group": "Im-3m", "cell": {"a": 8.992}, "sites": [["Tl", "8c", 0.25, 0.25, 0.25], ["Ca", "2a", 0, 0, 0], ["Cd", "6b", 0, 0.5, 0.5], ["F", "12d", 0.25, 0, 0.5], ["F", "12e", 0.2502, 0, 0]]}}, "notes_on_the_results": {"notes": ["Through its 12 F, Tl shares faces with 6 Tl, 2 Ca and 6 Cd, and corners with 12 Tl. Through its 6 F, Ca shares faces with 8 Tl, and corners with 6 Cd. Through its 6 F, Cd shares faces with 8 Tl, and corners with 2 Ca and 4 Cd (Cd–F–Cd 180°).", "No moments survive from a start with parallel spins.", "Whether the band gap is direct is left open, since the calculated cell is nearly 4 copies of a smaller one, whose bands it folds together."]}, "run_times": {"relaxation_and_ground_state": ["The learned potential PET-MAD, first guess at the structure, which DFT may not use (20 atoms): 15 s on 4 vCPUs (Intel Xeon).", "Our DFT code, r²SCAN single point, 2 runs (20 atoms, 3×3×3 k-mesh): 9 s and 25 s (spin-polarised) on 4 vCPUs (Intel Xeon).", "Our DFT code, r²SCAN relaxation (20 atoms, 3×3×3 k-mesh, 4 steps): 26 s on 4 vCPUs (Intel Xeon).", "Our DFT code, r²SCAN relaxation (20 atoms, 5×5×5 k-mesh, 2 steps): 8 s on 16 vCPUs (Intel Xeon).", "Our DFT code, r²SCAN single point with band energies, 2 runs (20 atoms, 3×3×3 k-mesh): 11 s (bands at 4 k-points) and 23 s (bands at 20 k-points) on 4 vCPUs (Intel Xeon).", "Our DFT code, r²SCAN+SOC single point with band energies, 2 runs (20 atoms, 3×3×3 k-mesh): 9 s (bands at 8 k-points) and 17 s (with a search for the band edges over many further k-points) on 16 vCPUs (Intel Xeon).", "Together these used 16 vCPU-minutes."]}}